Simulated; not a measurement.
{"formula": "IrSbXeF12", "space_group": "Cc", "property": "band gap", "method": {"name": "HSE06, without phonons or spin–orbit coupling", "program": "dft", "known_error": "In our one test on a magnet of a 4d or 5d metal HSE06's gap was about 2 eV wider than the measured one, and in 44 magnetic insulators of 3d metals it missed by 0.7 eV on average."}, "notes": ["HSE06 with spin–orbit coupling isn't set up here for magnets.", "Spin–orbit coupling, which is left out, may change this gap.", "An atomic sphere holds only a third to three quarters of a 4d or 5d ion's spin.", "Coordinates of k are in the reciprocal axes of the conventional cell.", "The remaining notes are on the crystal's structure and ground state.", "The ground state's two gaps alone don't show whether spin–orbit coupling has inverted the bands.", "The magnetic orders were compared without spin–orbit coupling, which is strong on Ir, and can change which is lowest.", "r²SCAN+rVV10 can choose the wrong magnetic order, or give one to a crystal that really has none."], "caution": "The crystal's structure or ground state is in some doubt; see the notes after the results.", "structure": {"cell": {"a": 5.693, "b": 20.453, "c": 7.958, "beta": 89.72}, "sites": [["Ir", "4a", 0, 0.2504, 0], ["Sb", "4a", 0.2447, 0.416, 0.4169], ["Xe", "4a", 0.2448, 0.0848, 0.4175], ["F", "4a", 0.0132, 0.3908, 0.2635], ["F", "4a", 0.0139, 0.4247, 0.584], ["F", "4a", 0.2193, 0.3177, 0.0054], ["F", "4a", 0.2383, 0.1885, 0.9838], ["F", "4a", 0.2394, 0.4948, 0.8615], ["F", "4a", 0.2409, -0.0008, 0.3183], ["F", "4a", 0.2403, 0.1859, 0.5223], ["F", "4a", 0.2524, 0.3193, 0.4897], ["F", "4a", 0.4717, 0.392, 0.2572], ["F", "4a", 0.4788, 0.428, 0.5791], ["F", "4a", 0.4769, 0.2412, 0.2705], ["F", "4a", 0.4941, 0.2587, 0.7299]], "relaxed_in": "r²SCAN+rVV10", "starting_structure": "a calculated one from the Materials Project"}, "values": {"band_gap_eV": 2.28, "gap_type": "direct", "valence_top_at": "zone-boundary point k = (0.5, 0.5, 0.5)", "conduction_bottom_at": "zone-boundary point k = (0.5, 0.5, 0.5)", "least_direct_gap_eV": 2.28, "band_gap_with_spin_orbit_eV": null, "sizes_of_the_largest_moments_within_atomic_spheres_μB": {"Ir": 0.91, "F": 0.19}}, "ground_state": {"method": "r²SCAN+rVV10", "program": "dft", "energy_above_hull_meV_per_atom": 39, "band_gap_eV": 0.74, "band_gap_with_spin_orbit_eV": 0.44, "magnetic_order": "antiferromagnetic"}, "notes_on_the_results": {"notes": ["The conduction bands are as low at the zone-boundary point k = (0, 0, 0.5), to within 0.01 eV.", "The remaining notes are on the crystal's structure and ground state.", "The crystal's relaxation moved far from the starting structure."]}, "run_times": {"this_property": ["HSE06 single point with band energies (30 atoms, 36 k-points, bands at 4 k-points, spin-polarised): 3.6 min on 32 vCPUs (Intel Xeon)."]}}